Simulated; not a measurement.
{"material": "amorphous Zr₅₀Ti₃₀La₂₀ oxide", "nominal_atomic_percent": {"La": 6.9, "O": 65.52, "Ti": 10.34, "Zr": 17.24}, "how_its_cells_were_made": "The learned potential PET-MAD-S 1.6 cooled 6 melts of about 98 atoms (starting temperature 3700 to 4200 K) at 82 to 93 K/ps, with its pressure corrected to DFT's, to 45% of their starting temperature, and then to 300 K in a few ps. VASP, in r²SCAN+rVV10 without spin, then relaxed each glass's atoms and volume at 0 K. Springs kept the hot anions from pairing. So fast a quench leaves more disorder than a real glass has, and the composition may really crystallise or unmix.", "cell": "Number 5 of 6. One cell's values scatter about the glass's.", "atoms_in_the_cell": {"La": 6, "O": 63, "Ti": 10, "Zr": 17}, "structure": {"method": "A learned potential's quench, last relaxed in r²SCAN+rVV10 by our DFT code.", "cubic_cell_side_angstrom": 10.74, "positions_angstrom": {"La": [[3.22, 3.87, 5.66], [5.38, 2.65, 9.03], [1.25, 4.49, 1.96], [6.88, 7.58, 10.74], [1.89, 0.6, 3.96], [5.28, 2.89, 2.13]], "O": [[1.13, 4.06, 6.94], [3.2, 9.66, 7.25], [3.35, 7.36, 8.54], [5.24, 2.6, 6.51], [5.99, 9.01, 9.01], [6.43, 9.24, 1.6], [2.45, 9.88, 2.02], [6.24, 7.66, 6.66], [1.13, 7.24, 2.64], [3.82, 2.21, 4.06], [1.12, 9.1, 5.17], [7.26, 3.7, 8.0], [6.85, 8.35, 4.23], [4.15, 8.64, 0.4], [8.68, 8.72, 6.9], [2.54, 1.49, 6.28], [10.11, 4.66, 8.96], [5.17, 5.15, 6.49], [10.61, 1.13, 5.04], [3.91, 4.88, 3.38], [1.34, 1.69, 8.89], [6.12, 6.18, 1.84], [6.86, 0.83, 8.96], [1.44, 5.61, 10.05], [3.68, 7.35, 6.01], [4.68, 4.08, 0.15], [7.72, 4.68, 10.44], [0.42, 7.64, 8.28], [8.46, 5.7, 6.87], [4.31, 7.98, 3.24], [9.63, 6.13, 4.25], [9.7, 4.85, 1.55], [5.86, 10.3, 6.22], [4.06, 0.96, 0.98], [8.48, 10.71, 1.16], [0.61, 10.1, 7.61], [2.07, 3.18, 0.09], [8.25, 10.74, 4.37], [3.25, 4.2, 8.49], [3.12, 6.35, 1.13], [8.59, 0.61, 6.83], [9.44, 8.52, 4.49], [9.42, 2.17, 10.55], [4.08, 10.26, 4.28], [7.41, 3.92, 2.33], [8.5, 7.57, 1.92], [6.95, 2.16, 0.41], [5.49, 6.12, 9.14], [9.0, 3.51, 5.55], [7.1, 5.6, 4.57], [9.38, 2.25, 2.46], [3.69, 0.71, 9.02], [8.98, 9.97, 9.35], [6.84, 2.55, 4.57], [0.14, 8.06, 0.05], [10.38, 10.2, 2.75], [1.2, 1.67, 1.92], [1.03, 4.02, 4.22], [0.97, 6.62, 5.68], [5.9, 0.71, 2.99], [2.06, 9.54, 9.92], [8.75, 6.81, 9.4], [0.29, 0.12, 0.02]], "Ti": [[8.08, 0.93, 10.36], [2.23, 0.55, 7.69], [0.0, 9.55, 9.44], [8.48, 3.49, 0.87], [4.93, 6.65, 7.42], [10.24, 0.77, 1.6], [10.61, 6.62, 9.64], [0.34, 7.61, 4.2], [8.36, 5.04, 8.72], [4.44, 6.33, 2.49]], "Zr": [[3.69, 5.49, 9.99], [9.85, 10.17, 5.85], [5.33, 1.16, 4.99], [8.1, 5.76, 2.75], [1.26, 3.72, 8.94], [4.68, 10.05, 2.13], [10.58, 4.74, 5.59], [5.03, 8.64, 5.11], [4.04, 9.36, 9.21], [8.07, 7.26, 5.58], [6.93, 4.04, 6.01], [2.08, 8.3, 0.99], [2.19, 1.13, 0.14], [7.31, 10.04, 7.67], [8.83, 1.9, 4.32], [8.14, 9.4, 2.79], [1.91, 8.1, 6.91]]}}, "density": {"method": "The volume that VASP's r²SCAN+rVV10 gave after the learned potential's quench.", "known_error": "It was 4% from the measured density (root mean square) in 45 oxide glasses and dense films.", "g_per_cm3": 5.19}, "thermal_conductivity": {"method": "Calculated by the harmonic theory of Allen and Feldman, in r²SCAN+rVV10 without spin, by our plane-wave PAW DFT code. That relaxed the cell's atoms again at its volume, to 0.003 eV/Å, and found its force constants by perturbation theory, at 500 eV and Γ. They were interpolated to 4×4×4 wavevectors, with the long-ranged forces of the Born charges. A mode's diffusivity sums its couplings to the others by the heat flux, and we gave that sum's delta function a Gaussian's standard deviation of 1.2 meV, which is four spacings of the lower half of the modes. The modes have Bose–Einstein statistics, and the structure is frozen at every temperature. Anharmonicity, the long free paths of sound waves, any electrons' heat and a film's interfaces are left out.", "known_error": "It usually reads low, and it failed its check on films. For about 55 bulk oxide glasses at room temperature, it gave a median 0.8 of the measured value, and 0.65 to 1.1 for eight in ten. About a quarter of those were measured as diffusivities, which we multiplied by our own heat capacities. For 19 oxide and nitride films the median was 0.8 too, but that range was 0.5 to 1.6, and it predicted the changes between one laboratory's films no better than assuming none. In–Zn and In–Ga–Zn oxides read 0.45 to 0.75, and no oxide of Hf or Zr could be checked. Other temperatures are nearly unchecked, and the cold values can be much lower still, as Si₃N₄'s was at 100 K.", "at_300_k_w_per_m_k": 0.892, "along_x_y_and_z_at_300_k_w_per_m_k": [0.857, 0.891, 0.929], "by_temperature_w_per_m_k": {"100 K": 0.441, "150 K": 0.615, "200 K": 0.741, "250 K": 0.829, "300 K": 0.892, "400 K": 0.97, "500 K": 1.01, "600 K": 1.04}}, "dielectric_response": {"method": "Perturbation theory in r²SCAN+rVV10 by our DFT code, on a shifted 2×2×2 mesh, with the ions' part from the harmonic modes at Γ. One soft mode can dominate that part in a cell.", "known_error": "These weren't themselves checked against measurements. In 356 oxide cells both constants were a median 2% above those of a method in VASP, whose static constant erred by about 25% against measured oxides. That one was 1.6 to 1.8 times too high for five of nine films with much La or Zr, and only 0.4 to 0.6 of the four highest measured constants, those of Nb₂O₅, SrTa₂O₆, LaLuO₃ and a bismuth borate.", "electronic_dielectric_constant": 4.66, "static_dielectric_constant": 23.4, "mean_born_charges_e": {"La": 4.49, "O": -2.54, "Ti": 4.55, "Zr": 5.14}}, "run_times": ["r²SCAN+rVV10 relaxation, perturbation theory with a field and Allen–Feldman sums in our DFT code (96 atoms): 602 s on 16 vCPUs (AMD EPYC)."]}